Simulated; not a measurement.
{"formula": "MgNi6As4", "space_group": "P-6m2", "property": "Bader charges", "method": {"name": "r²SCAN, with Bader's analysis of the density", "program": "our DFT code", "known_error": "In our tests on over 100 crystals, our DFT code's and VASP's mean charges of an element differed by 0.01 e in the median, and by about 0.3 e at most, in perchlorates, where our DFT code's match a calculation with all the electrons."}, "notes": ["Sites are numbered by element in the order of the structure's list, and are given only where an element's atoms differ by 0.05 e or more.", "A Bader charge is not an oxidation state: in a salt it's usually smaller, and in an alloy it also counts how the atoms share the space.", "Our own script averages the atoms' charges, and gives any maximum of the density on a bond between two like atoms of a non-metal or metalloid to those atoms.", "Electrons between the atoms, as in an electride, count as an atom's unless the density has a maximum there."], "structure": {"cell": {"a": 6.892, "c": 3.563}, "sites": [["Mg", "1a", 0, 0, 0], ["Ni", "3j", 0.5382, 0.4618, 0], ["Ni", "3k", 0.1998, 0.8002, 0.5], ["As", "1c", "1/3", "2/3", 0], ["As", "3k", 0.8179, 0.1821, 0.5]], "relaxed_in": "r²SCAN", "starting_structure": "a calculated one from the Alexandria database"}, "values": {"mean_charges_e": {"Mg": 1.66, "Ni": 0.09, "As": -0.54}, "charges_of_unlike_sites_e": {"Ni1": 0.19, "Ni2": -0.02, "As1": -0.42, "As2": -0.58}, "mean_basin_volumes_Å3": {"Mg": 5.9, "Ni": 11.7, "As": 17.6}}, "ground_state": {"method": "r²SCAN", "program": "our DFT code", "energy_above_hull_meV_per_atom": 41, "magnetic_order": "none"}, "run_times": {"this_property": ["Our DFT code, r²SCAN single point with Bader charges (11 atoms, 686 k-points): 58 s on 4 vCPUs (AMD EPYC)."]}}